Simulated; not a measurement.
{"formula": "ZnGa2S4", "space_group": "P-42m", "property": "point defect", "of": {"defect": "N on S's site"}, "method": {"name": "r²SCAN supercell at one k-point, searched from several starting structures in PBEsol, corrected for its size, and set against HSE06's band edges", "program": "VASP 6.6.1, with our DFT code for the band edges and the permittivity, and pydefect 0.10.1 for the correction", "known_error": "Twenty-four acceptors' levels were 0.26 eV from measured ones on average, and mostly too deep; formation energies were 0.5 eV off for Schottky and Frenkel pairs, nearly all in halides, and a like calculation of neutral oxygen vacancies was 0.8 eV off."}, "notes": ["Charges from +3 to −1 were calculated, in a supercell of 56 atoms whose images lie 10.8 Å apart. There, at one mean-value k-point, away from Γ, VASP relaxed 17 defect structures with PBEsol, and then, with r²SCAN, the best at each charge that the defect held. A relaxation stops, often at its first step in the second functional, once it is predicted to gain under 4 meV more in the first or 8 meV in the second, and that gain is counted. One that runs out of steps may have up to 50 meV left. The size correction (after Kumagai and Oba) uses a static permittivity of 8.5 to 9.1 by axis.", "N₂ is taken as no richer than at 1000 K and 1 bar, and all else is at 0 K.", "The remaining notes are on the crystal's structure and ground state.", "A real form can lie above another if it is made at high pressure or temperature. DFT can also misrank two forms, as r²SCAN puts rutile above anatase, and hcp Co above bcc.", "The gap in r²SCAN is typically 20 to 30% too narrow, by our tests."], "caution": "Some of these results are doubtful; see the notes after them.", "values": {"host_band_gap_eV": 3.17, "stable_charges": null, "transition_levels": [{"charges": "+2/+1", "above_valence_band_eV": null, "below_conduction_band_eV": null}, {"charges": "+1/0", "above_valence_band_eV": null, "below_conduction_band_eV": null}, {"charges": "0/-1", "above_valence_band_eV": 1.34, "below_conduction_band_eV": 1.84}], "formation_energy_with_fermi_level_at_valence_band_top_eV": {"+2": 2.33, "+1": null, "0": 2.56, "-1": 3.9}, "formation_energy_with_fermi_level_in_mid_gap_eV": 2.31, "growth_for_these_energies": {"favours_the_defect": "most", "chemical_potentials_from_elements_at_0_K_eV": {"N": -1.03, "S": -1.1}, "in_equilibrium_with": ["N₂ gas at 1000 K and 1 bar", "solid ZnS from the Materials Project", "solid GaS from the Materials Project"]}, "unpaired_electrons": {"+2": 1, "+1": 0, "0": 1, "-1": 0}, "capture_of_a_carrier": {"charge_before": 0, "captures": "electron", "zero_phonon_line_eV": 1.84, "relaxation_energy_eV": 0.59, "mean_phonon_energy_meV": 35, "huang_rhys_factor": 16.9, "classical_barrier_to_nonradiative_capture_eV": 0.66, "emission_peak_if_radiative_eV": 1.25, "emission_width_at_300_K_eV": 0.44}}, "structure": {"cell": {"a": 5.191, "c": 5.387}, "sites": [["Zn", "1a", 0, 0, 0], ["Ga", "2f", 0.5, 0, 0.5], ["S", "4n", 0.2621, 0.2621, 0.2453]], "relaxed_in": "r²SCAN", "starting_structure": "a calculated one from the Materials Project"}, "ground_state": {"method": "r²SCAN", "program": "our DFT code", "energy_above_hull_meV_per_atom": 9, "magnetic_order": "none"}, "notes_on_the_results": {"notes": ["Aligned by the mean electrostatic potential, HSE06's valence-band top lies 0.42 eV below r²SCAN's, and its conduction-band bottom 0.21 eV above r²SCAN's, whose gap is 2.55 eV with the supercell's settings. Unless it is said below, a deep level stays put while those edges move, so its depth changes by that edge's shift.", "At a charge of −1, it has 2 Ga at 1.87 Å and 1 Zn at 1.94 Å, where S had 2 Ga at 2.29 Å and 1 Zn at 2.33 Å, and lies 0.3 Å off the site. At a charge of 0, with one unpaired electron and 81% of the atoms' spin on one N, it has 2 Ga at 1.96 Å and 1 Zn at 2.00 Å, where S had 2 Ga at 2.29 Å and 1 Zn at 2.33 Å, and lies 0.5 Å off the site. At a charge of +2, with one unpaired electron and 78% of the atoms' spin on one N and one S, it has 1 S at 1.66 Å and 2 Ga at 2.03 Å, where S had 2 Ga at 2.29 Å and 1 Zn at 2.33 Å (of which 1 Zn is now 3.95 Å away), and lies 1.1 Å off the site, and one S atom has moved 1.2 Å towards the defect's site.", "At a charge of 0 the defect can capture an electron from the conduction-band bottom, which frees 1.84 eV. The atoms then move, by 2.0 amu^½ Å in mass-weighted distance, and give 0.59 eV to phonons, so the emission peaks at 1.25 eV. Of that relaxation, 0.14 eV is the correction for the cell's size, mostly for the ions' polarisation beyond it. The motion and its forces are only those within the cell. By the forces that set off that motion, the phonons' mean energy is 35 meV, and so the Huang–Rhys factor is 17. That makes the band 0.34 eV wide at half its height in the cold, and 0.44 eV at 300 K. The two states' parabolas cross 0.66 eV up, which is the classical barrier to capture without light. Any error in HSE06's gap passes into these energies. Stiff modes rule the phonons' mean energy, so the Huang–Rhys factor is a lower bound. In our tests in GaN, this method's emission peaks were 0.15 to 0.9 eV too low.", "The closed shell at a charge of +1 came out unstable beside a stable open one, from whose structure it wasn't started. So a lower form or spin of it may have been missed, and its energy and levels aren't settled.", "These numbers aren't settled, and are only for information. The charges that came out stable are +2, 0 and −1. With the Fermi level at the valence-band top, the formation energy came out at 2.87 eV at a charge of +3 and 2.70 eV at +1. Counted from the valence-band top, the runs put the level (+2/0) at 0.12 eV.", "Its structure at a charge of +1 isn't described here, and may differ by bonds that are broken or made. Only the nearest neighbours are listed, so longer bonds may be left out. HSE06 often makes so wide a gap too narrow, by a few tenths of an eV or, in the widest, by over 2 eV, so levels may lie further from one edge or both than is given, and one just inside the true gap may be missed. The edges' error also passes into the formation energies of charged states, and of those with a shallow or localised carrier.", "The remaining notes are on the crystal's structure and ground state.", "The crystal lies 9 meV per atom above another structure of this formula, one from the Materials Project in space group I-4."]}, "run_times": {"this_property": ["Our DFT code, r²SCAN single point (7 atoms, 54 k-points): 8 s on 4 vCPUs (Intel Xeon).", "Our DFT code, HSE06 single point with band energies, 2 runs (7 atoms, 54 k-points): 19 s (bands at 1 k-point) and 43 s (bands at 4 k-points) on 16 vCPUs (Intel Xeon).", "Our DFT code, r²SCAN single point with band energies (7 atoms, 128 k-points, bands at 4 k-points): 9 s on 4 vCPUs (Intel Xeon).", "Our DFT code, r²SCAN DFPT Γ-point phonons, permittivity and Born charges with their ground state (7 atoms, 96 k-points, further k-points of its own for the field's response): 44 s on 4 vCPUs (AMD EPYC 9R45).", "pydefect, finite-size charge corrections, 20 runs: 2 to 3 s each on 4 vCPUs, summing to 46 s.", "Its runs, timed or not, include those on the perfect crystal, and any on an element, but not those behind its hull of competing phases."]}}